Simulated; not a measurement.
{"formula": "GeO2", "crystal": "rutile GeO2", "space_group": "P4_2/mnm", "property": "how much a point defect lowers the lattice thermal conductivity", "of": {"defect": "a vacancy on Ge's site", "site": "2a (0, 0, 0)", "charge": -4, "unpaired_electrons": 0, "masses_amu": {"Ge": 72.6}, "1e20_per_cm3_as_percent_of_the_atoms": 0.094}, "series": ["Defects on Ge's site in rutile GeO2, at a charge of −4, as scatterers of heat", "A vacancy on Ge's site in rutile GeO2, at each charge, as a scatterer of heat", "A vacancy on Ge's site in different crystals, at a charge of −4, as a scatterer of heat"], "method": {"programs": "VASP 6.6.1 for the forces, phono3py 4.13 for three-phonon scattering and the Boltzmann equation, FourPhonon 1.3 for four-phonon scattering, and our own scripts for the sum over the three lowest branches, isotope scattering (by Tamura's formula), relaxations, force constants and T-matrix", "steps": ["The defect was relaxed in r²SCAN from only 3 starting structures, which ended within 0.01 eV of each other, and the lowest was kept, so a lower structure may have been missed. Its charge and spin were chosen to give a closed shell, and we haven't checked that this charge is the stable one at any Fermi level.", "It was relaxed in r²SCAN in supercells of 72 and 192 sites, and from r²SCAN's structure in HSE06 and in PBEsol in 72, each at that method's own lattice constants, in a uniform background charge. Its distances and stretching constants are given for the large supercell in r²SCAN, and for the small one in the other two.", "In each of those, force constants were calculated for the first neighbours of the vacant site, and for any far-moved or spin-bearing atoms and their neighbours, by moves of ±0.02 Å, with symmetry used for equivalent atoms. In r²SCAN's small supercell that was done for the nearest 8 atoms, out to about the second neighbours, and every method takes the outer ones' part from there. HSE06 and PBEsol take the change from the small supercell to the large one from r²SCAN. Further out, to about 8 Å, the change in the force constants comes from the defect's strain and the pure crystal's third-order constants.", "Each phonon's rate of scattering is the T-matrix's, which holds to all orders for one defect in an endless crystal (after Mingo and others, 2010). It's averaged over the defect's orientations, multiplied by the concentration, and added to the phonon's other rates. A rate that is given for a frequency is a weighted mean over the phonons within about 12% of it, each scaled to it as the fourth power (or within about 20% and as the square, for the pure crystal's). So near a sharp resonance it can be far from the rate at that very frequency. Mass and bonds interfere, so their separate parts don't add up to the whole. A resonance here is a frequency at which one scattering channel's phase shift rises through an odd multiple of π/2, where that channel scatters as strongly as it can. It may be sharp or very broad, and is counted only if the shift goes on by at least 0.1π before it falls back. The shifts are found with the crystal's spectrum smoothed over about 0.2% of its highest frequency, so a resonance that needs a sharper feature of that spectrum, such as a flat band's edge, isn't counted. In 200 tests on coarser grids of frequencies and wavevectors, 96% gave the same result within 3%. In the others the lowest resonance moved by up to 60%, or was found on only one grid.", "The pure crystal was relaxed in each method, at 0 K and with no thermal expansion. HSE06's was relaxed in r²SCAN with the hybrid's change in the forces and stress added, as found in a supercell of 72 atoms.", "Its harmonic force constants come from moving each atom by ±0.02 Å, in r²SCAN in a supercell of 192 atoms. HSE06's and PBEsol's are those, plus the method's own difference from r²SCAN in 72 atoms. Each supercell has one k-point, away from Γ, and a cutoff of 420 eV. The host's Ge has its d shell in the PAW core. The dipoles' long-range part has VASP's Born charges in PBEsol, and the electronic permittivity in r²SCAN from our DFT code. It's multiplied by 1.07 in HSE06 and 0.89 in PBEsol, as fitted to their distant force constants.", "Its third- and fourth-order constants were fitted to the forces in small, randomly shaken supercells, in r²SCAN and in PBEsol. HSE06 has no fit of its own. It takes r²SCAN's, with the third order multiplied by 0.98, the ratio of the two methods' cubic forces in one shaken supercell.", "The conductivity is the lattice's alone, with three-phonon, four-phonon and natural isotope scattering, and is a mean over directions unless one is named. Relaxation times were summed over a mesh of 5,625 wavevectors, except in the three lowest branches, which our own script summed over 6,000 distinct ones that crowd towards Γ. There the three- and four-phonon rates are interpolated, with the three-phonon ones near Γ calculated on meshes two and four times as fine. For longer waves than were calculated, both are taken to fall as the square of the frequency. What the full solution of the Boltzmann equation adds to the relaxation times' result was taken from a mesh of 1,053 wavevectors, and the tunnelling between branches was added."], "known_error": "This method missed our pass mark against measurements at 300 K. For 11 impurities that give few free carriers, r²SCAN's added thermal resistivity is typically off by a factor of 1.6, either way, where the mark was 1.5. The worst three are off by 2.5 to 3, and the conductivity itself typically by 22%. Of 21 pairs of their samples that differ clearly, 15 are in the right order. A twelfth impurity gave no result. No oxide is in that check. It's much worse for dopants that give free carriers. For five in Si, 3C-SiC and GaN, the measured added resistivity is typically four times r²SCAN's, and can be far more, probably because the carriers' own scattering is left out. So these values aren't those of a crystal with that many free carriers. The change in the force constants is cut off beyond the nearest atoms, in every method alike. Against r²SCAN's own forces for a frozen sound wave, on ten dopants, that put the bonds' part of the scattering off by about 10% in the middle of the acoustic band, and by a typical factor of 1.5 (2.7 at worst) at the lowest frequencies tested, either way. Against published calculations of 12 defects, r²SCAN's added resistivity is within 40% for nine. For three shallow dopants it's about two to four times smaller than theirs, which we haven't explained."}, "results": {"r²SCAN": {"mean_conductivity_at_300_K_without_free_carriers_W_per_m_K": {"pure": 53.2, "1e17 per cm³": 53.2, "1e18 per cm³": 52.8, "1e19 per cm³": 49.6, "1e20 per cm³": 34.4, "1e21 per cm³": 14.0}, "defects_per_cm3_that_lower_it_by": {"a tenth": 1.6e+19, "half": 2.2e+20}, "with_1e20_defects_per_cm3": {"fall_at_300_K_percent": 35, "added_thermal_resistivity_at_300_K_m_K_per_kW": 10, "other_conductivities_W_per_m_K": {"across c, at 300 K": {"pure": 44.8, "with_defects": 30.0}, "along c, at 300 K": {"pure": 69.9, "with_defects": 43.1}, "at 200 K": {"pure": 94.8, "with_defects": 49.9}, "at 400 K": {"pure": 36.8, "with_defects": 26.5}, "at 600 K": {"pure": 22.9, "with_defects": 18.4}, "with boundaries that limit free paths to 20 nm, at 300 K": {"pure": 15.3, "with_defects": 11.3}, "with boundaries that limit free paths to 100 nm, at 300 K": {"pure": 28.5, "with_defects": 18.2}, "with boundaries that limit free paths to 1000 nm, at 300 K": {"pure": 43.2, "with_defects": 26.5}}, "below_which_half_of_the_heat_is_carried_by_relaxation_times_at_300_K": {"frequency_THz": {"pure": 4.1}, "free_path_nm": {"pure": 68}}, "mean_scattering_rates_of_phonons_at_300_K_per_ns": {"1.5 THz": {"by_the_defects": 1.5, "in_the_pure_crystal": 12}, "2 THz": {"by_the_defects": 4.3, "in_the_pure_crystal": 22}, "3 THz": {"by_the_defects": 23, "in_the_pure_crystal": 47}, "4 THz": {"by_the_defects": 110, "in_the_pure_crystal": 77}, "6 THz": {"by_the_defects": 180, "in_the_pure_crystal": 200}, "8 THz": {"by_the_defects": 220, "in_the_pure_crystal": 260}}}, "lowest_resonance": {"frequency_THz": 4.6}, "the_neighbours_of_the_empty_site": [{"to": "6 O", "distance_Å": 1.99}], "Ge's_neighbours_in_the_pure_crystal": [{"to": "4 O", "distance_Å": 1.89, "stretching_constant_eV_per_Å2": 8.7}, {"to": "2 O", "distance_Å": 1.91, "stretching_constant_eV_per_Å2": 6.1}]}, "HSE06": {"mean_conductivity_at_300_K_without_free_carriers_W_per_m_K": {"pure": 51.7, "1e17 per cm³": 51.6, "1e18 per cm³": 51.3, "1e19 per cm³": 48.2, "1e20 per cm³": 33.6, "1e21 per cm³": 13.7}, "defects_per_cm3_that_lower_it_by": {"a tenth": 1.6e+19, "half": 2.3e+20}, "with_1e20_defects_per_cm3": {"fall_at_300_K_percent": 35, "added_thermal_resistivity_at_300_K_m_K_per_kW": 10, "other_conductivities_W_per_m_K": {"across c, at 300 K": {"pure": 43.1, "with_defects": 29.1}, "along c, at 300 K": {"pure": 68.7, "with_defects": 42.5}, "at 200 K": {"pure": 91.6, "with_defects": 48.5}, "at 400 K": {"pure": 35.8, "with_defects": 25.9}, "at 600 K": {"pure": 22.4, "with_defects": 18.1}, "with boundaries that limit free paths to 20 nm, at 300 K": {"pure": 15.3, "with_defects": 11.3}, "with boundaries that limit free paths to 100 nm, at 300 K": {"pure": 27.9, "with_defects": 18.0}, "with boundaries that limit free paths to 1000 nm, at 300 K": {"pure": 42.1, "with_defects": 26.0}}, "below_which_half_of_the_heat_is_carried_by_relaxation_times_at_300_K": {"frequency_THz": {"pure": 4.1}, "free_path_nm": {"pure": 66}}, "mean_scattering_rates_of_phonons_at_300_K_per_ns": {"1.5 THz": {"by_the_defects": 1.5, "in_the_pure_crystal": 13}, "2 THz": {"by_the_defects": 4.4, "in_the_pure_crystal": 22}, "3 THz": {"by_the_defects": 25, "in_the_pure_crystal": 49}, "4 THz": {"by_the_defects": 120, "in_the_pure_crystal": 82}, "6 THz": {"by_the_defects": 180, "in_the_pure_crystal": 220}, "8 THz": {"by_the_defects": 230, "in_the_pure_crystal": 270}}}, "lowest_resonance": {"frequency_THz": 4.6}, "the_neighbours_of_the_empty_site": [{"to": "6 O", "distance_Å": 2.0}], "Ge's_neighbours_in_the_pure_crystal": [{"to": "4 O", "distance_Å": 1.88, "stretching_constant_eV_per_Å2": 8.5}, {"to": "2 O", "distance_Å": 1.91, "stretching_constant_eV_per_Å2": 5.4}]}, "PBEsol": {"mean_conductivity_at_300_K_without_free_carriers_W_per_m_K": {"pure": 44.9, "1e17 per cm³": 44.8, "1e18 per cm³": 44.5, "1e19 per cm³": 41.7, "1e20 per cm³": 28.7, "1e21 per cm³": 11.8}, "defects_per_cm3_that_lower_it_by": {"a tenth": 1.5e+19, "half": 2.1e+20}, "with_1e20_defects_per_cm3": {"fall_at_300_K_percent": 36, "added_thermal_resistivity_at_300_K_m_K_per_kW": 13, "other_conductivities_W_per_m_K": {"across c, at 300 K": {"pure": 37.7, "with_defects": 24.9}, "along c, at 300 K": {"pure": 59.1, "with_defects": 36.2}, "at 200 K": {"pure": 78.8, "with_defects": 41.0}, "at 400 K": {"pure": 31.2, "with_defects": 22.3}, "at 600 K": {"pure": 19.5, "with_defects": 15.5}, "with boundaries that limit free paths to 20 nm, at 300 K": {"pure": 13.9, "with_defects": 10.2}, "with boundaries that limit free paths to 100 nm, at 300 K": {"pure": 25.1, "with_defects": 15.9}, "with boundaries that limit free paths to 1000 nm, at 300 K": {"pure": 37.1, "with_defects": 22.5}}, "below_which_half_of_the_heat_is_carried_by_relaxation_times_at_300_K": {"frequency_THz": {"pure": 4.0}, "free_path_nm": {"pure": 59}}, "mean_scattering_rates_of_phonons_at_300_K_per_ns": {"1.5 THz": {"by_the_defects": 2.0, "in_the_pure_crystal": 17}, "2 THz": {"by_the_defects": 5.9, "in_the_pure_crystal": 29}, "3 THz": {"by_the_defects": 37, "in_the_pure_crystal": 55}, "4 THz": {"by_the_defects": 170, "in_the_pure_crystal": 94}, "6 THz": {"by_the_defects": 210, "in_the_pure_crystal": 220}, "8 THz": {"by_the_defects": 190, "in_the_pure_crystal": 240}}}, "lowest_resonance": {"frequency_THz": 4.1}, "the_neighbours_of_the_empty_site": [{"to": "6 O", "distance_Å": 1.99}], "Ge's_neighbours_in_the_pure_crystal": [{"to": "4 O", "distance_Å": 1.9, "stretching_constant_eV_per_Å2": 8.0}, {"to": "2 O", "distance_Å": 1.93, "stretching_constant_eV_per_Å2": 5.4}]}}, "agreement": "At 300 K, 1e20 of these defects per cm³ lower the mean conductivity by 35% in r²SCAN, 35% in HSE06 and 36% in PBEsol. So the methods roughly agree on the added resistivity, whose largest value is 1.22 times the smallest. The lowest resonance is at 4.6 THz in r²SCAN, 4.6 THz in HSE06 and 4.1 THz in PBEsol.", "structure": {"host": {"cell_in_Å": {"r²SCAN": {"a": 4.421, "c": 2.888}, "HSE06": {"a": 4.417, "c": 2.879}, "PBEsol": {"a": 4.449, "c": 2.909}}, "sites_in_r²SCAN": [["Ge", "2a", 0.0, 0.0, 0.0], ["O", "4f", 0.3057, 0.3057, 0.0]], "starting_structure": "a measured one from the Crystallography Open Database"}, "nearby_atoms_in_r²SCAN_in_Å_from_the_empty_site_with_x_along_a_and_y_in_the_plane_of_a_and_b": [["O", 1.4, 1.4, 0.0], ["O", 0.92, -0.92, 1.51], ["O", -1.4, -1.4, 0.0], ["O", -0.92, 0.92, 1.51], ["O", 0.92, -0.92, -1.51], ["O", -0.92, 0.92, -1.51], ["Ge", 0.0, 0.0, 2.71], ["Ge", 0.0, 0.0, -2.71]]}, "notes": {"on all the methods": ["These values are for this defect alone, spread at random, with no clusters or precipitates. The higher concentrations may be far more than the crystal can dissolve.", "A charged defect comes with free carriers or with other defects that balance its charge, and their own scattering is left out, as is any heat that carriers conduct. For a shallow dopant, the free carriers can scatter more than the dopant does.", "The charge's pull on the ions is included only within the supercell. In 16 tests in r²SCAN, carrying it on to 11 Å by Coulomb's law typically raised the added resistivity by about 10% (from −4 to +21%), so it's probably a little low here, unless other charges screen that pull. The rates at the lowest frequencies typically rose by half, and at most nearly threefold, while some others fell. In 56 more tests it moved the lowest resonance by over 10% in about a tenth, and at most by a factor of two.", "Spin–orbit coupling is left out.", "In r²SCAN, the added resistivity at 1e20 per cm³ changes by 1.6% without the finest mesh of wavevectors, by relaxation times, and by 24% if the second neighbours' own force constants come from the strain alone. So the change in the bonds reaches far, and some of it probably lies beyond the atoms that were moved.", "The pure crystal's own force constants and scattering rates were calculated once beforehand, in 280 core-hours, which the runs below leave out.", "VASP prints its BRMIX warning once in a charged cell's first, rough run, since that starts from neutral atoms' density. That one is harmless."]}, "run_times": ["r²SCAN relaxation in VASP, 3 runs (71 atoms): 545 to 582 s each on 16 vCPUs (AMD EPYC).", "r²SCAN force constants in VASP (71 atoms): 804 s on 16 vCPUs (Intel Xeon).", "the change in the force constants, and the supercell's stability, 4 runs: 1 to 2 s each on 4 vCPUs (AMD EPYC).", "r²SCAN relaxation in VASP (191 atoms): 1,092 s on 32 vCPUs (AMD EPYC).", "r²SCAN force constants in VASP, 2 runs (191 atoms): 1,185 to 1,205 s each on 32 vCPUs (AMD EPYC).", "the T-matrix, and the Boltzmann equation in phono3py, 3 runs: 219 to 250 s each on 16 vCPUs (AMD EPYC, Intel Xeon).", "the scattering's phase shifts, for any resonances, 3 runs: 83 to 99 s each on 16 vCPUs (AMD EPYC).", "HSE06 relaxation in VASP (71 atoms): 629 s on 16 vCPUs (AMD EPYC).", "HSE06 force constants in VASP (71 atoms): 1,376 s on 16 vCPUs (Intel Xeon).", "PBEsol relaxation in VASP (71 atoms): 88 s on 16 vCPUs (Intel Xeon).", "PBEsol force constants in VASP (71 atoms): 206 s on 16 vCPUs (AMD EPYC)."]}